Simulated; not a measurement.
{"formula": "LaTaO4", "space_group": "P2_1/c", "property": "point defect", "of": {"defect": "O vacancy", "site": ["O", "4e", 0.1649, -0.01, 0.1368]}, "method": {"name": "DD-RSH-CAM supercell at one k-point, with the atoms held where r²SCAN left them after a search in PBEsol, and corrected for its size", "program": "VASP 6.6.1, with our DFT code for the band gap and the permittivities, and pydefect 0.10.1 for the correction", "known_error": "Seven anion vacancies' levels were 0.2 eV from measured ones on average."}, "notes": ["The remaining notes are on the crystal's structure and ground state.", "In a wide-gap oxide of Ti, V, Nb, Ta, Mo or W, the gap in r²SCAN is typically 0 to 15% below the measured edge of absorption, by our tests."], "caution": "Some of these results are doubtful; see the notes after them.", "structure": {"cell": {"a": 7.67, "b": 5.576, "c": 7.822, "beta": 101.4}, "sites": [["La", "4e", 0.1552, 0.2275, 0.4027], ["Ta", "4e", 0.3329, 0.7344, 0.197], ["O", "4e", 0.1183, 0.5171, 0.1686], ["O", "4e", 0.1649, -0.01, 0.1368], ["O", "4e", 0.332, 0.6662, 0.9479], ["O", "4e", 0.4474, 0.083, 0.7894]], "relaxed_in": "r²SCAN", "starting_structure": "a measured one from the Crystallography Open Database"}, "values": {"host_band_gap_eV": 6.18, "stable_charges": [2, 1, 0], "further_charges_may_be_stable": true, "transition_levels": [{"charges": "+2/+1", "above_valence_band_eV": 4.76, "below_conduction_band_eV": 1.42}, {"charges": "+1/0", "above_valence_band_eV": 5.01, "below_conduction_band_eV": 1.17}]}, "ground_state": {"method": "r²SCAN", "program": "our DFT code", "energy_above_hull_meV_per_atom": 0, "magnetic_order": "none"}, "notes_on_the_results": {"notes": ["Charges from +2 to 0 were calculated, in a supercell of 48 atoms whose images lie 9.5 Å apart. There, at one mean-value k-point, away from Γ, VASP relaxed seven defect structures with PBEsol, and then, with r²SCAN, the best at each charge that the defect held. A relaxation stops, often at its first step in the second functional, once it is predicted to gain under 4 meV more in the first or 8 meV in the second, and that gain is counted. One that runs out of steps may have up to 50 meV left. The size correction (after Kumagai and Oba) uses a static permittivity of 28 to 120 by axis. Of three sites it is on the one that is lowest at a charge of +2, by 0.11 and 0.40 eV in PBEsol. Its other charges were started only there, and on another site its levels may differ. Of the four sites that O has, only three were calculated.", "VASP then ran DD-RSH-CAM on three of the defect's structures and on the perfect cell, with the atoms held. Those are the states that were stable in r²SCAN or might become so, and the hybrid hasn't tested any other charge. The valence-band top is the perfect cell's highest level, moved by r²SCAN's step from its k-point to the true top, and the gap of 6.2 eV is DD-RSH-CAM's by our DFT code. These values leave out spin–orbit coupling, which narrows the ground state's gap by 0.05 eV. DD-RSH-CAM's share of exact exchange falls from 100% at short range to 21% at long range, which is the inverse of the crystal's electronic permittivity, and is half way between at 0.3 Å. Where a band edge is made of d levels whose shell isn't full, DD-RSH-CAM's gap can be far too wide: by 1 to 3 eV in the monoxides from MnO to NiO (Liu et al., 2020, J. Phys.: Condens. Matter 32, 015502). In our tests it is 0.7 eV too wide in TiO₂, whose shell is empty, and in LiCoO₂, whose cobalt has no moment, it is 6.5 eV where HSE06 gives 4.2.", "As the Fermi level rises through the gap, the defect's charge goes from +2 to +1, then 0. (+2/+1) lies 4.76 eV above the valence-band top and 1.42 eV below the conduction-band bottom. (+1/0) lies 5.01 eV above the valence-band top and 1.17 eV below the conduction-band bottom. No negative state was found to be stable in the gap.", "Counting from the valence-band top, the study from r²SCAN's energies, in HSE06's gap of 5.0 eV, has (+2/+1) at 3.97 eV; (+1/0) at 4.30 eV. That puts (+2/+1) 1.06 eV and (+1/0) 0.73 eV below HSE06's conduction-band bottom.", "At a charge of +2, its nearest Ta (at first 1.92 Å away) moves about 0.3 Å outwards. At a charge of +1, with one unpaired electron and 50% of the atoms' spin on one Ta, its nearest Ta (at first 1.92 Å away) moves about 0.15 Å outwards. At a charge of 0, its nearest Ta (at first 1.92 Å away) moves about 0.05 Å outwards.", "At a charge of +1, DD-RSH-CAM leaves a force of 0.9 eV/Å, net of any in the perfect cell, on an atom, so that state might gain up to some tenths of an eV by relaxing.", "No run was made at a negative charge, since the search stops where PBEsol shows no level of the defect's own for more electrons, so such a state isn't ruled out."]}, "run_times": {"this_property": ["Our DFT code, r²SCAN DFPT permittivity and Born charges with their ground state (24 atoms, 32 k-points, further k-points of its own for the field's response): 34 s on 16 vCPUs (AMD EPYC).", "Our DFT code, RPA@r²SCAN dielectric matrix at one q-point with its ground state (24 atoms, 2 k-points, 1,368 empty bands, 150 eV screening cutoff): 27 s on 16 vCPUs (AMD EPYC).", "Our DFT code, DD-RSH-CAM single point (24 atoms, 18 k-points): 78 s on 16 vCPUs (AMD EPYC).", "Our DFT code, DD-RSH-CAM's screened stand-in single point with band energies (24 atoms, 18 k-points, bands at 5 k-points): 2.9 min on 16 vCPUs (Intel Xeon).", "Our DFT code, r²SCAN single point (24 atoms, 32 k-points): 9 s on 4 vCPUs (AMD EPYC 9R45).", "Our DFT code, HSE06 single point with band energies (24 atoms, 18 k-points, bands at 5 k-points): 2.4 min on 16 vCPUs (AMD EPYC).", "Our DFT code, r²SCAN single point with band energies (24 atoms, 54 k-points, bands at 4 k-points): 18 s on 4 vCPUs (Intel Xeon Platinum 8488C).", "Our DFT code, r²SCAN DFPT Γ-point phonons, permittivity and Born charges with their ground state (24 atoms, 32 k-points, further k-points of its own for the field's response): 7.3 min on 4 vCPUs (Intel Xeon Platinum 8488C).", "Our DFT code, r²SCAN DFPT Γ-point phonons with their ground state (24 atoms, 120 k-points): 90 s on 16 vCPUs (AMD EPYC).", "pydefect, finite-size charge corrections, 10 runs: 2 to 4 s each on 4 vCPUs (AMD EPYC), summing to 26 s.", "Its runs, timed or not, include those on the perfect crystal, and the semilocal search for the defect's structures."]}}